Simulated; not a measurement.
{"what": "Modifying a surface, as before an etch: added HF, on bare diamond(100), with symmetric dimers (2×1)", "coverage": "12 HF molecules in the cell, which is 11.9 per nm², or 3/4 for each (1×1) cell of the unreconstructed face", "series": "The coverage changes, through 1, 4, 8, 12 and 16 in the cell.", "method": "Plane-wave PAW DFT in our DFT code, with a smooth cutoff centred on 570 eV, a Γ-centred 3×3 mesh, a dipole correction, and Gaussian smearing of 0.02 eV, extrapolated to zero. Slabs and gases were relaxed in r²SCAN+rVV10. RPBE, rev-vdW-DF2 and HSE06 are single points on the r²SCAN+rVV10 structures and lattice, and of those only rev-vdW-DF2 has dispersion. The cell keeps the untreated lattice, so a modified layer can be strained. Energies have no zero-point, thermal or spin–orbit terms, and none is a barrier. Each slab's energy had a search for lower electronic states, spin-polarised ones included (a lighter one in HSE06). Each gas is the lowest of a few shapes, in each functional's own lowest spin, which needn't be the measured ground state.", "starting_surface": "C₁₂₈H₁₆, over 101.2 Å². The slab was cut from the bulk crystal, with 8 atomic layers and a back of H-ended dimers. The lowest 3 layers and their H are held. In r²SCAN+rVV10 this slab is slightly lower with weak magnetic moments, which may be an artefact of the functional.", "search": "Basin hopping with short anneals, on the learned potentials PET-MAD-XS and PET-MAD-S (1.6), which have no spin, tried 19,341 structures, with the added atoms on the surface, in its bonds and beneath it. The lowest structures with other added elements and at a lower coverage (with whole molecules added) were also tried here, first on a learned potential. The surface's own atoms could move, but none was added or lost. A structure didn't count if a molecule had come off (but for a hydride that hydrogen bonds hold), if two like added atoms had bonded, if one lay among the held atoms, or if it stood over 6 Å above the starting top. DFT calculated 17 of them and relaxed 12, with PET-MAD-S choosing the optimiser's steps. The lowest in this cell needn't be the real surface's form, nor one that it can reach.", "known_errors": "This kind's check against measurements passed for structures, and missed for energies and levels. In r²SCAN+rVV10, 25 bond lengths of adatoms on metals, Si and Ge were off by a mean 1.3% (0.03 Å), and the commonest site was right in all 30 layers, though for I on Ni(100) the lowest structure was a rebuilt one, and not the measured overlayer. It overbound H, O, Cl and I on metals by a mean 12% of the bond to the free atom (0.41 eV in 14 cases, against a mark of 8%), and by 28% in the four with a halogen. On those 14, rev-vdW-DF2 erred by 12% and RPBE by 5%. They take the lowest calculated coverage, which can be below the measured one. In r²SCAN+rVV10, eight changes of a work function, ionisation energy or electron affinity were off by a mean 38% (0.51 eV, against a mark of 25%), and 11 of 12 measured signs were right. The largest error was 87% (2.6 eV), for O on diamond, where the search found a rebuilt layer that the real surface needn't have. No binding energy was checked on a semiconductor. Against nine measured enthalpies of reactions among main-group gases, the bare electronic energies were off by a mean 2% (0.16 eV) in r²SCAN+rVV10, 8% in RPBE, 5% in rev-vdW-DF2 and 2% in HSE06. Against four of tungsten's fluorides, which also lack spin–orbit coupling, r²SCAN+rVV10 overbound by a mean 7% (0.9 eV). Removal energies haven't been checked against measurements, and aren't etch rates. They can jump by several eV between coverages, with how well the hole heals. Of about 1,600 whose remaining atoms another calculation also reached, a fifth were over 10% lower with the rest in its lowest known form. RPBE's removal energies can be far below the others'. In one test each on Si, TiN and HfO₂, relaxing the slabs in RPBE at its own volume raised them by 1, 5 and 19% (up to 0.65 eV), which closed under a fifth of that difference. A second search, twice as hard and from another seed, ended over 0.05 eV a cell above or below the first in 3 of 78 plain overlayers, and in 33 of 76 rebuilt layers. Those 33 differed by a median 3% of the mean reaction energy (0.04 eV), and four by over 10%. On the same structures and one k-point, VASP differed from our DFT code by a mean 0.7% in both 173 reaction energies (0.01 eV) and 100 removal energies (0.03 eV).", "lowest_structure_in_r²SCAN+rVV10": "The added atoms lie on the surface, and break none of its back bonds. Still whole: 4 of the 12 HF.", "reaction_energies_eV (negative is downhill)": [{"reaction": "HF(g) → HF(surface, split or whole)", "mean_from_the_starting_surface": {"r²SCAN+rVV10": -2.32, "RPBE": -1.82, "rev-vdW-DF2": -2.14, "HSE06": -2.19}, "methods_on_its_sign": "they agree", "mean_from_8_to_12_in_the_cell": {"r²SCAN+rVV10": -0.39, "RPBE": -0.13, "rev-vdW-DF2": -0.33, "HSE06": -0.25}}], "taking_off_an_atom": {"about": "The energy to take one atom of the surface into the gas, alone or with ligands from within 5 Å. PET-MAD-S ranked up to 12 unlike atoms that have enough within that reach, mostly with only their own and the nearest others, and DFT relaxed what the easiest of those left behind. That had no further search, so each value is an upper bound on its reaction's energy in this cell. A lone atom was taken from a modified site. Bonds and moves are net changes, since a like atom can drop into the hole. Only these products were tried.", "from_this_surface": [{"leaves_as": "CF(g)", "its_unpaired_electrons_in_r²SCAN+rVV10": 1, "energy_eV": {"r²SCAN+rVV10": 9.06, "RPBE": 8.11, "rev-vdW-DF2": 9.01, "HSE06": 9.31}, "methods_on_the_sign": "they agree", "bonds_cut": {"C–C": 3, "C–F": 1, "F–H": 1}, "net_bonds_gained_by_the_rest": {"F–H": 1}, "its_ligands": "It had 1 of its 1 ligand, but by the net change it left 1 of those behind, and took 1 from other atoms.", "atoms_tried": 12, "largest_move_of_the_rest_Å": 2.16}, {"leaves_as": "CF₂(g)", "its_unpaired_electrons_in_r²SCAN+rVV10": 0, "energy_eV": {"r²SCAN+rVV10": 8.34, "RPBE": 7.24, "rev-vdW-DF2": 8.28, "HSE06": 8.46}, "methods_on_the_sign": "they agree", "bonds_cut": {"C–C": 3, "C–H": 1, "C–F": 2}, "net_bonds_gained_by_the_rest": {"C–H": 1}, "its_ligands": "It had none of its 2 ligands, and took 2 from other atoms.", "atoms_tried": 12, "largest_move_of_the_rest_Å": 2.44}, {"leaves_as": "CF₄(g)", "its_unpaired_electrons_in_r²SCAN+rVV10": 0, "energy_eV": {"r²SCAN+rVV10": 6.19, "RPBE": 5.14, "rev-vdW-DF2": 6.32, "HSE06": 6.17}, "methods_on_the_sign": "they agree", "bonds_cut": {"C–C": 3, "F–H": 1, "C–F": 2}, "net_bonds_gained_by_the_rest": {"C–H": 1}, "its_ligands": "It had 1 of its 4 ligands, and took 3 from other atoms.", "atoms_tried": 12, "largest_move_of_the_rest_Å": 2.88}], "from_the_starting_surface": [{"leaves_as": "C(g)", "its_unpaired_electrons_in_r²SCAN+rVV10": 2, "energy_eV": {"r²SCAN+rVV10": 9.87, "RPBE": 9.75, "rev-vdW-DF2": 10.45, "HSE06": 10.34}, "methods_on_the_sign": "they agree", "bonds_cut": {"C–C": 3}, "atoms_tried": 3, "largest_move_of_the_rest_Å": 0.55, "doubts": ["Some of these results are doubtful; see the notes after them."], "notes_on_the_results": {"doubts": ["In r²SCAN+rVV10 the program warned of: unconfirmed state.", "In RPBE the program warned of: unconfirmed state.", "In rev-vdW-DF2 the program warned of: unconfirmed state."]}}]}, "the_modified_layer": {"about": "All in r²SCAN+rVV10, as means over each group. For the surface's own atoms, two numbers are the values before and after the modification. Bonds are judged by distance. A back bond joins two of the starting surface's atoms, other than H and terminal groups, and counts as broken once it's 25% longer or another atom has gone into it. ICOHP (more negative for a stronger covalent bond, and not a bond energy) and the bond order ICOBI come from our DFT code's own, still provisional projection, and compare only between bonds of the same elements. Bader's charges are left out where their basins are in doubt. Löwdin's depend on the projection, and show only trends.", "added_atoms": [{"atoms": "8 F, bonded to 1 C", "height_over_those_Å": 1.27, "Bader_charge_e": -0.68, "Löwdin_charge_e": -0.28, "F–C": {"length_Å": 1.386, "ICOHP_eV": -11.69, "ICOBI": 0.86}}, {"atoms": "4 F, bonded to 1 H", "height_over_those_Å": 0.15, "Bader_charge_e": -0.76, "Löwdin_charge_e": -0.44, "F–H": {"length_Å": 0.947, "ICOHP_eV": -9.18, "ICOBI": 0.64}}, {"atoms": "8 H, bonded to 1 C", "height_over_those_Å": 1.02, "Bader_charge_e": 0.09, "Löwdin_charge_e": 0.22, "H–C": {"length_Å": 1.088, "ICOHP_eV": -8.57, "ICOBI": 0.9}}, {"atoms": "4 H, bonded to 1 F", "height_over_those_Å": -0.15, "Bader_charge_e": 0.75, "Löwdin_charge_e": 0.49, "H–F": {"length_Å": 0.947, "ICOHP_eV": -9.18, "ICOBI": 0.64}}], "lowest_and_highest_added_atom_over_the_starting_top_Å": [1.09, 3.64], "mean_distance_to_the_nearest_like_added_atom_Å": {"F": 2.92, "H": 2.72}, "the_surface's_atoms": [{"atoms": "8 C, bonded to 1 F of the added atoms", "rise_Å": 0.08, "Bader_charge_e": [-0.04, 0.56], "change_of_Löwdin_charge_e": 0.31, "size_of_the_Hirshfeld_moment_μB": [0.26, 0], "back_bonds_an_atom": {"before": 3.0, "kept": 3.0}, "kept_back_bonds": {"to": "C", "length_Å": [1.469, 1.559], "ICOHP_eV": [-12.84, -10.34], "ICOBI": [1.185, 0.942]}}, {"atoms": "8 C, bonded to 1 H of the added atoms", "rise_Å": 0.1, "Bader_charge_e": [-0.04, 0.01], "change_of_Löwdin_charge_e": -0.17, "size_of_the_Hirshfeld_moment_μB": [0.26, 0], "back_bonds_an_atom": {"before": 3.0, "kept": 3.0}, "kept_back_bonds": {"to": "C", "length_Å": [1.469, 1.564], "ICOHP_eV": [-12.84, -10.14], "ICOBI": [1.185, 0.951]}}], "broken_back_bonds_in_the_cell": 0, "held_by_hydrogen_bonds_alone": {"HF": 4}, "the_cell's_net_and_summed_absolute_moments_μB": {"before": [0.0, 4.2]}}, "levels_eV": {"about": "The edges are the highest filled and lowest empty levels on the mesh, from the vacuum over the top face. The whole slab's are often states of its untreated back, so the upper half's take only levels with a third or more of their weight above about the starting slab's middle, and can jump by 1 eV or more as a level crosses that share. They are a thin slab's, which may be surface states, and aren't the bulk's ionisation energy or electron affinity.", "edges": {"r²SCAN+rVV10": {"before": {"whole_slab": [-5.97, -4.09], "upper_half": [-5.97, -4.09]}, "after": {"whole_slab": [-7.19, -3.28], "upper_half": [-7.19, -1.77]}}, "HSE06": {"before": {"whole_slab": [-6.35, -3.8], "upper_half": [-6.35, -3.8]}, "after": {"whole_slab": [-7.79, -3.52], "upper_half": [-7.79, "none near the gap"]}}}, "rise_of_the_vacuum_level_over_the_held_atoms'_potential": {"r²SCAN+rVV10": 0.22, "RPBE": 0.15, "rev-vdW-DF2": 0.12, "HSE06": 0.28}}, "other_structures": {"others_that_r²SCAN+rVV10_relaxed_to_within_0.01_to_0.2_eV_a_cell": 4, "some_with_other_sites_or_bonds (which needn't be the next lowest)": [{"r²SCAN+rVV10_energy_above_this_one_eV_a_cell": 0.55, "added_atoms": "8 F bonded to 1 C; 8 H bonded to 1 C; 4 F bonded to 1 H; 4 H bonded to 1 F. Broken bonds of the surface's own: 8. New ones: 8."}]}, "structure": {"about": "Relaxed in r²SCAN+rVV10, in Cartesian Å, and without its 64 deepest atoms.", "cell": [[10.062, 0.0, 0.0], [0.0, 10.062, 0.0], [0.0, 0.0, 27.0]], "added": ["F 9.31 5.59 12.67", "H 9.12 6.52 12.65", "H 8.04 4.72 12.51", "F 8.90 8.05 12.49", "F 7.23 4.22 12.38", "H 5.96 5.30 12.32", "F 5.32 5.99 12.28", "H 9.34 8.39 11.74", "F 0.02 8.92 10.39", "F 10.06 3.88 10.38", "F 5.03 3.87 10.38", "F 5.03 8.91 10.38", "F 2.51 6.21 10.35", "F 7.56 6.21 10.35", "F 2.51 1.17 10.35", "F 7.55 1.17 10.35", "H 7.54 3.72 10.16", "H 2.52 3.73 10.15", "H 2.53 8.75 10.15", "H 7.52 8.76 10.15", "H 5.03 6.36 10.14", "H 0.00 1.34 10.13", "H 5.03 1.32 10.13", "H 0.00 6.34 10.12"], "others": ["C 7.55 3.34 9.14", "C 2.52 3.34 9.13", "C 2.52 8.37 9.13", "C 7.54 8.37 9.13", "C 5.03 6.76 9.12", "C 5.03 1.73 9.12", "C 0.00 1.73 9.11", "C 0.00 6.76 9.11", "C 5.03 8.37 9.11", "C 5.03 3.34 9.11", "C 10.06 3.34 9.11", "C 2.52 6.76 9.09", "C 2.52 1.73 9.09", "C 7.55 1.73 9.09", "C 0.00 8.36 9.09", "C 7.55 6.76 9.09", "C 8.80 8.75 8.32", "C 1.26 3.71 8.32", "C 8.80 3.71 8.32", "C 6.29 3.71 8.32", "C 3.77 3.71 8.32", "C 1.26 8.75 8.32", "C 3.77 8.74 8.32", "C 6.29 8.74 8.32", "C 6.28 6.40 8.30", "C 3.78 6.40 8.30", "C 3.78 1.37 8.29", "C 6.28 1.37 8.29", "C 1.25 1.37 8.29", "C 8.81 1.37 8.29", "C 1.26 6.40 8.29", "C 8.81 6.40 8.29", "C 6.29 5.04 7.50", "C 3.77 5.04 7.50", "C 3.77 0.01 7.50", "C 1.26 5.04 7.50", "C 6.29 0.01 7.50", "C 8.80 5.04 7.50", "C 8.80 0.01 7.50", "C 1.26 0.01 7.50", "C 3.77 7.59 7.31", "C 6.29 7.59 7.31", "C 3.77 2.56 7.31", "C 6.29 2.56 7.31", "C 1.26 2.56 7.31", "C 8.80 2.56 7.31", "C 8.80 7.59 7.31", "C 1.26 7.59 7.31", "C 5.03 5.04 6.58", "C 7.55 5.04 6.58", "C 2.52 5.04 6.58", "C 0.00 5.04 6.58", "C 2.52 0.01 6.58", "C 5.03 0.01 6.58", "C 7.55 0.01 6.58", "C 0.00 0.01 6.57", "C 5.03 7.59 6.46", "C 5.03 2.56 6.46", "C 7.55 2.56 6.46", "C 2.52 2.56 6.46", "C 7.55 7.59 6.46", "C 0.00 2.56 6.46", "C 2.52 7.59 6.46", "C 0.00 7.59 6.46", "C 7.55 6.29 5.68", "C 2.52 6.29 5.68", "C 5.03 6.29 5.68", "C 2.52 1.26 5.68", "C 7.55 1.26 5.68", "C 5.03 1.26 5.68", "C 0.00 1.26 5.68", "C 0.00 6.29 5.68", "C 5.03 3.81 5.57", "C 5.03 8.85 5.57", "C 7.55 3.82 5.57", "C 0.00 3.81 5.57", "C 2.52 3.82 5.57", "C 7.55 8.85 5.57", "C 2.52 8.85 5.57", "C 0.00 8.85 5.57"]}, "run_times": ["r²SCAN+rVV10 relaxation of the starting surface in our DFT code, with other functionals' single points (144 atoms): 2,129 s on 16 vCPUs (AMD EPYC).", "r²SCAN+rVV10 relaxations of a gas in our DFT code, with other functionals' single points, 5 runs (1 to 5 atoms): 85 to 1,851 s each on 8 vCPUs (AMD EPYC).", "relaxations with the treatment undone, on the learned potential PET-MAD-S (1.6): 45 s on 16 vCPUs (AMD EPYC 9755).", "r²SCAN+rVV10 relaxations of the surfaces that products leave behind, in our DFT code, with other functionals' single points, 2 runs (143 to 166 atoms): 2,890 to 9,522 s each on 16 vCPUs (AMD EPYC).", "HSE06 single points in our DFT code, from r²SCAN+rVV10's states (143 atoms): 88 s on one H200.", "basin hopping on the learned potentials PET-MAD-XS and PET-MAD-S (1.6), 2 runs (168 atoms): 6,711 to 8,107 s each on 16 vCPUs (Intel Xeon).", "r²SCAN+rVV10 relaxations of a coverage's candidates in our DFT code, with other functionals' single points, 2 runs (168 atoms): 960 to 3,218 s each on 16 vCPUs (AMD EPYC, Intel Xeon 6975P-C).", "relaxations with a learned potential, and not DFT, 3 runs (168 atoms): 2 to 6 s each on one shared H100.", "HSE06 single points in our DFT code, from r²SCAN+rVV10's states (163 atoms): 170 s on one H100.", "a look for atoms to remove, on the learned potential PET-MAD-S (1.6): 185 s on 16 vCPUs (AMD EPYC 9755)."]}